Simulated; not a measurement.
{"series": "Core levels of the products of the adsorption of NHx on Ru(0001), with a full layer of H in fcc hollows", "what_changes": "the number of H", "about": "These values are gathered from the members' own records, and the series may have further members that aren't given here. A pair of members is compared in the methods that have both. The methods disagree on it if two put it in opposite orders, each by more than any stated margin, and it's otherwise too close to tell if one is within that margin. Signs are counted likewise. A percentage is null where the mean size is within the margin. Agreement between methods doesn't show that they're right.", "quantities": [{"quantity": "N 1s binding energy from the Fermi level, in eV", "methods_and_checks": ["Plane-wave PAW DFT in VASP 6.6.1, as the difference of total energies with and without a core hole, corrected on a surface for the hole's periodic images. Each functional takes the same structure, which r²SCAN+rVV10 in our DFT code relaxed, mostly from a learned potential's proposal. Each element's binding energies are tied to one measured line, so the functionals' agreement on their size shows little, and it's their changes between members that test them. The runs have a frozen core, and on our test molecules r²SCAN's 2p shifts of Al, Si, P and S were on average 6 to 7% larger than all-electron PySCF's, by up to 0.6 eV, and some metals' were off by as large a share or more. A small shift whose initial- and final-state parts nearly cancel can be off by a larger one. A member with unlike atoms of an element gives the sort that its note names. Unless the quantity names an element, that atom can be of another element from one member to the next, as the one that binds comes first. Outside metals each face has its own zero, its vacuum level, so a change of binding energy between faces includes that of their potentials, and spectra wouldn't show it as it stands. Members can differ in their site and coverage, and their own records have the known errors."], "members": [{"member": "N", "note": "1s of N in NH, bonded to H, and to 3 Ru of the surface", "r²SCAN": 397.44, "RPBE": 397.56, "PBEsol": 397.75}, {"member": "NH", "note": "1s of N in NH2, bonded to 2 H, and to 2 Ru of the surface", "r²SCAN": 398.1, "RPBE": 398.18, "PBEsol": 398.29}, {"member": "NH2", "note": "1s of N in NH3, bonded to 3 H, and to Ru of the surface", "r²SCAN": 399.97, "RPBE": 399.95, "PBEsol": 399.91}], "agreement": {"margin": 0.1, "all methods": {"on_each_member's_sign": {"agree": 3, "disagree": 0}, "on_each_pair's_order": {"agree": 3, "disagree": 0}}, "RPBE against r²SCAN": {"on_each_member's_sign": {"agree": 3, "disagree": 0}, "on_each_pair's_order": {"agree": 3, "disagree": 0}, "mean_difference": 0.06, "mean_absolute_difference_as_percent_of_the_mean_size": 0.0, "mean_absolute_difference_in_changes_between_members_as_percent_of_their_mean_size": 5.5}, "PBEsol against r²SCAN": {"on_each_member's_sign": {"agree": 3, "disagree": 0}, "on_each_pair's_order": {"agree": 3, "disagree": 0}, "mean_difference": 0.147, "mean_absolute_difference_as_percent_of_the_mean_size": 0.0, "mean_absolute_difference_in_changes_between_members_as_percent_of_their_mean_size": 14.6}}}, {"quantity": "shift from the substrate's own line, of a surface atom that the species has changed, in eV", "methods_and_checks": ["Plane-wave PAW DFT in VASP 6.6.1, as the difference of total energies with and without a core hole, corrected on a surface for the hole's periodic images. Each functional takes the same structure, which r²SCAN+rVV10 in our DFT code relaxed, mostly from a learned potential's proposal. Each element's binding energies are tied to one measured line, so the functionals' agreement on their size shows little, and it's their changes between members that test them. The runs have a frozen core, and on our test molecules r²SCAN's 2p shifts of Al, Si, P and S were on average 6 to 7% larger than all-electron PySCF's, by up to 0.6 eV, and some metals' were off by as large a share or more. A small shift whose initial- and final-state parts nearly cancel can be off by a larger one. A member with unlike atoms of an element gives the sort that its note names. Unless the quantity names an element, that atom can be of another element from one member to the next, as the one that binds comes first. Outside metals each face has its own zero, its vacuum level, so a change of binding energy between faces includes that of their potentials, and spectra wouldn't show it as it stands. Members can differ in their site and coverage, and their own records have the known errors."], "members": [{"member": "N", "note": "3d5/2 of surface Ru bonded to 2 H and 9 Ru, and to N of the species", "r²SCAN": 0.06, "RPBE": 0.06, "PBEsol": 0.04}, {"member": "NH", "note": "3d5/2 of surface Ru bonded to 2 H and 9 Ru, and to N of the species", "r²SCAN": 0.05, "RPBE": 0.05, "PBEsol": 0.03}, {"member": "NH2", "note": "3d5/2 of surface Ru bonded to 2 H and 9 Ru, and to N of the species", "r²SCAN": -0.02, "RPBE": -0.03, "PBEsol": -0.02}], "agreement": {"margin": 0.1, "all methods": {"on_each_member's_sign": {"agree": 0, "disagree": 0, "too_close_to_tell": 3}, "on_each_pair's_order": {"agree": 0, "disagree": 0, "too_close_to_tell": 3}}, "RPBE against r²SCAN": {"on_each_member's_sign": {"agree": 0, "disagree": 0, "too_close_to_tell": 3}, "on_each_pair's_order": {"agree": 0, "disagree": 0, "too_close_to_tell": 3}, "mean_difference": -0.00333, "mean_absolute_difference_as_percent_of_the_mean_size": null, "mean_absolute_difference_in_changes_between_members_as_percent_of_their_mean_size": null}, "PBEsol against r²SCAN": {"on_each_member's_sign": {"agree": 0, "disagree": 0, "too_close_to_tell": 3}, "on_each_pair's_order": {"agree": 0, "disagree": 0, "too_close_to_tell": 3}, "mean_difference": -0.0133, "mean_absolute_difference_as_percent_of_the_mean_size": null, "mean_absolute_difference_in_changes_between_members_as_percent_of_their_mean_size": null}}}]}